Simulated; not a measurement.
{"formula": "Zr2Ru5InSi2", "space_group": "P4/mbm", "property": "orbital make-up of the electronic states", "method": {"name": "r²SCAN, with Löwdin's projections of the states", "program": "our DFT code", "known_error": "In our tests on 61 crystals, our DFT code and VASP agreed within 0.05 eV on a centre and 1 point on a share nine times in ten, but another choice of orbitals often changes a share by 10 to 60% of itself, and typically moves a centre by 0.1 eV, or by 0.3 for an early metal's d and 0.7 for a metal's p."}, "notes": ["Our DFT code projects the states on free atoms' orbitals, made orthogonal by Löwdin's method, and our own script averages over energy, so counts and shares are approximate.", "A shell's centre is the mean energy of the middle 80% of its filled states, over all its element's atoms, and its marks are the means around their 10% and 90% points. Its count includes its share of the bonds, so a formally empty shell has one too.", "Energies are from the Fermi level, and states are counted down to −12 eV, or −17 for Zr 4d, In 5s, In 5p and Si 3p. A shell may have gaps between its marks, so its centre is a mean and needn't be a level. Weight in a distant band can pull a mark far out, and the centre too.", "Densities of states are of both spins, and are converged to about 5%, except beside narrow peaks and in dips. Those at the Fermi level are averaged over about 0.1 eV, so beside a steep edge they take in its tail.", "The rest of the states lies in shells that aren't named, such as most elements' outer s, or in no orbital, as between the atoms. Most metals' empty p shells aren't projected on, so their neighbours' counts and shares take in part of that weight.", "These states are calculated without spin–orbit coupling, which would split In 5p."], "structure": {"cell": {"a": 9.79, "c": 3.262}, "sites": [["Zr", "4g", 0.1745, 0.6745, 0], ["Ru", "2c", 0, 0.5, 0.5], ["Ru", "8j", 0.069, 0.2143, 0.5], ["In", "2a", 0, 0, 0], ["Si", "4g", 0.3748, 0.8748, 0]], "relaxed_in": "r²SCAN", "starting_structure": "a calculated one from the Alexandria database"}, "values": {"filled_shells": {"Zr 4d": {"electrons_per_atom": 2.8, "centre_eV": -2.48, "lower_mark_eV": -5.4, "upper_mark_eV": -0.6}, "Ru 4d": {"electrons_per_atom": 7.5, "centre_eV": -2.48, "lower_mark_eV": -5.0, "upper_mark_eV": -0.8}, "In 5s": {"electrons_per_atom": 1.0, "centre_eV": -6.41, "lower_mark_eV": -7.6, "upper_mark_eV": -4.0}, "In 5p": {"electrons_per_atom": 2.2, "centre_eV": -3.04, "lower_mark_eV": -6.1, "upper_mark_eV": -1.0}, "Si 3p": {"electrons_per_atom": 2.6, "centre_eV": -4.43, "lower_mark_eV": -6.2, "upper_mark_eV": -1.8}}, "states_at_the_fermi_level_per_eV_per_atom": 0.38, "mean_states_per_eV_per_atom_in_ranges_from_the_fermi_level": {"−1.5 to 0 eV": 0.93, "−0.3 to 0 eV": 0.41, "0 to 0.3 eV": 0.33, "0 to 1.5 eV": 0.46}, "shares_at_the_fermi_level_percent": {"Ru 4d": 64, "Zr 4d": 15, "Si 3p": 6, "In 5p": 3, "the rest": 12}, "states_at_the_fermi_level_per_eV_per_atom_of_its_element": {"Zr 4d": 0.28, "Ru 4d": 0.48, "In 5s": 0.013, "In 5p": 0.11, "Si 3p": 0.11}}, "ground_state": {"method": "r²SCAN", "program": "our DFT code", "energy_above_hull_meV_per_atom": 0, "magnetic_order": "none"}, "notes_on_the_results": {"notes": ["Within 1.5 eV of the Fermi level the density of states, per eV and atom and averaged over about 0.1 eV, is highest (1.51) at −1.45 eV. Within 1.5 eV of the Fermi level it is lowest (0.26) at +0.60 eV."]}, "run_times": {"this_property": ["Our DFT code, r²SCAN single point with density of states (20 atoms, 176 k-points, 980-point k-mesh for the density of states): 50 s on 16 vCPUs (Intel Xeon)."]}}